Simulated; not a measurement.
{"formula": "ZnTe", "space_group": "F-43m", "property": "point defect", "of": {"defect": "F on Te's site"}, "method": {"name": "HSE06 supercell at one k-point, with the atoms held where r²SCAN+rVV10 left them after a search in PBEsol, and corrected for its size", "program": "VASP 6.6.1, with our DFT code for the band gap and the permittivities, and pydefect 0.10.1 for the correction", "known_error": "Twenty donors' levels were 0.13 eV from measured ones on average, but the eight deeper than 0.1 eV were 0.3 off and the worst 1.2."}, "notes": ["Charges from +1 to −1 were calculated, in a supercell of 54 atoms whose images lie 12.9 Å apart. There, at one mean-value k-point, away from Γ, VASP relaxed nine defect structures with PBEsol, and then, with r²SCAN+rVV10, the best at each charge that the defect held. A relaxation stops, often at its first step in the second functional, once it is predicted to gain under 4 meV more in the first or 8 meV in the second, and that gain is counted. One that runs out of steps may have up to 50 meV left. The size correction (after Kumagai and Oba) uses a static permittivity of 10.3.", "Only the nearest neighbours are listed, so longer bonds may be left out.", "The remaining notes are on the crystal's structure and ground state.", "The gap in r²SCAN+rVV10 is typically 20 to 30% too narrow, by our tests.", "With spin–orbit coupling a gap in r²SCAN+rVV10 is usually too narrow, so it needn't be nearer the real one than the gap without."], "structure": {"cell": {"a": 6.082}, "sites": [["Zn", "4a", 0, 0, 0], ["Te", "4c", 0.25, 0.25, 0.25]], "relaxed_in": "r²SCAN+rVV10", "starting_structure": "a calculated one from the Materials Project"}, "values": {"host_band_gap_eV": 2.32, "stable_charges": [1, -1], "transition_levels": [{"charges": "+1/-1", "above_valence_band_eV": 1.46, "below_conduction_band_eV": 0.86}]}, "ground_state": {"method": "r²SCAN+rVV10", "program": "our DFT code", "energy_above_hull_meV_per_atom": 0, "magnetic_order": "none"}, "notes_on_the_results": {"notes": ["VASP then ran HSE06 on four of the defect's structures and on the perfect cell, with the atoms held. Those are the states that were stable in r²SCAN or might become so, and the hybrid hasn't tested any other charge. The valence-band top is the perfect cell's highest level, moved by r²SCAN's step from its k-point to the true top, and the gap of 2.3 eV is HSE06's by our DFT code. These values leave out spin–orbit coupling, which narrows the ground state's gap by 0.28 eV.", "As the Fermi level rises through the gap, the defect's charge goes from +1 to −1. (+1/−1) lies 1.46 eV above the valence-band top and 0.86 eV below the conduction-band bottom. It takes more than one electron at once (negative U), and there the charge 0 lies 0.47 eV higher.", "Counting from the valence-band top, the study from r²SCAN+rVV10's energies, in the same gap, has (+1/−1) at 1.27 eV.", "At a charge of +1, it has 2 Zn at 2.01 Å, where Te had 4 Zn at 2.63 Å (of which 2 Zn are now 3.72 to 3.79 Å away), and lies 0.9 Å off the site. At a charge of −1, it has 2 Zn at 2.02 Å, where Te had 4 Zn at 2.63 Å (of which 2 Zn are now 2.99 to 3.12 Å away), and lies 1.2 Å off the site, and one Zn atom has moved 1.2 Å off its site.", "The remaining notes are on the crystal's structure and ground state.", "The crystal's relaxation began in space group P3_1 with 6 atoms in the primitive cell, and ended within 0.03 Å of the higher symmetry of space group F-43m."]}, "run_times": {"this_property": ["Our DFT code, r²SCAN single point, 2 runs (2 atoms): 4 s (6×6×6 k-mesh) and 6 s (9×9×9 k-mesh) on 4 vCPUs.", "Our DFT code, r²SCAN single point with band energies, 3 runs (2 atoms): from 5 s (7×7×7 k-mesh, bands at 4 k-points) to 7 s (6×6×6 k-mesh, bands at 45 k-points) on 4 vCPUs (AMD EPYC), summing to 18 s.", "Our DFT code, HSE06 single point with band energies (2 atoms, 6×6×6 k-mesh, bands at 3 k-points): 13 s on 16 vCPUs (AMD EPYC).", "Our DFT code, r²SCAN DFPT Γ-point phonons, permittivity and Born charges with their ground state (2 atoms, 7×7×7 k-mesh, further k-points of its own for the field's response): 16 s on 4 vCPUs (AMD EPYC).", "pydefect, finite-size charge corrections, 13 runs: 2 to 4 s each on 4 vCPUs, summing to 31 s.", "Its runs, timed or not, include those on the perfect crystal, and the semilocal search for the defect's structures."]}}